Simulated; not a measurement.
{"formula": "Ba3CoTa2O9", "space_group": "P-3m1", "property": "lattice thermal conductivity", "of": {"temperature_K": 300}, "method": {"name": "the phonons' Boltzmann equation with three-phonon, four-phonon and isotope scattering but none by spins, and wave-like tunnelling between branches, on forces from r²SCAN+U", "program": "The DFT code, phono3py 4.13 and FourPhonon 1.3, with our own scripts for the force constants", "known_error": "In our test of r²SCAN near 300 K on 44 crystals that are bonded in three dimensions, it lay typically 13% above single crystals' measured values and 50% above polycrystals', and one in ten was off by a factor of 2. None of those was a metal or a magnet, or held hydrogen."}, "notes": ["The crystal is taken as perfectly ordered, and any mixing of its elements on one kind of site, as in a solid solution, would usually lower the conductivity, and greatly if their masses differ widely.", "The conductivity is a mean over directions, for the perfect lattice as it is at 0 K, whether or not that survives to this temperature.", "The force constants were fitted to the forces in 44 randomly displaced supercells, with Born charges found by perturbation theory with PBEsol+U, on the crystal as relaxed in that, with a U of 3.32 eV on Co.", "The strongest bonds set the cubic forces' share, which says little of a loosely held atom.", "The carriers' medians are weighted by the heat that each mode carries, and that of the free path needn't be the product of the other two. These medians follow whichever modes still carry the heat, so more scattering can raise them.", "Branches are counted from the lowest at each wavevector.", "The phonons' mesh has 567 wavevectors, and a listed mode's share of the heat is that of all its equivalent wavevectors together. The modes nearest Γ also stand for the longer waves that the mesh misses, so their shares, and those of the lowest frequencies, depend on the mesh.", "Tunnelling between branches is in the conductivity, and is left out of the shares of the heat and of the medians.", "An element's sites are numbered in the order in which the structure lists them.", "The heat capacity and the diffusivity too are the vibrations' alone.", "Wavevectors q are in the reciprocal axes of the conventional cell.", "The values leave out spin–orbit coupling.", "The remaining notes are on the crystal's structure and ground state.", "In our tests on oxides, the gap in r²SCAN with a U missed measured ones by 0.5 eV on average, and was about as often too wide as too narrow.", "r²SCAN+U can choose the wrong magnetic order, or give one to a crystal that really has none."], "caution": "Some of these results are doubtful; see the notes after them.", "structure": {"cell": {"a": 5.781, "c": 7.12}, "sites": [["Ba", "1a", 0, 0, 0], ["Ba", "2d", "1/3", "2/3", 0.3386], ["Co", "1b", 0, 0, 0.5], ["Ta", "2d", "1/3", "2/3", 0.8245], ["O", "3e", 0.5, 0, 0], ["O", "6i", 0.1724, 0.8276, 0.6763]], "relaxed_in": "r²SCAN+U (U = 2.3 eV on Co)", "starting_structure": "a calculated one from the Materials Project"}, "values": {"conductivity_W_per_m_K": 5.5, "conductivity_by_axis_W_per_m_K": {"a": 5.8, "b": 5.8, "c": 4.9}, "isotopically_pure_conductivity_W_per_m_K": 5.5, "conductivity_in_100_nm_grains_W_per_m_K": 4.0, "conductivity_by_axis_within_one_100_nm_grain_W_per_m_K": {"a": 4.3, "b": 4.3, "c": 3.5}, "frequency_below_which_heat_is_carried_in_100_nm_grains_cm-1": {"50%": 96, "90%": 337}, "percent_of_heat_by_the_lowest_three_branches_in_100_nm_grains": 47, "lattice_thermal_diffusivity_mm2_per_s": 2.2, "isochoric_heat_capacity_MJ_per_m3_K": 2.47, "heat_carriers": {"median_free_path_nm": 21, "median_speed_km_per_s": 2.7, "median_lifetime_ps": 8.3, "percent_of_heat_capacity_that_carries_half_the_heat": 1.2}, "frequency_below_which_heat_is_carried_cm-1": {"50%": 70, "90%": 305}, "percent_of_heat_by_frequency_cm-1": {"0 to 50": 34, "50 to 100": 30, "100 to 150": 11, "150 to 200": 7, "200 to 250": 4, "250 to 300": 4, "300 to 350": 4, "350 to 400": 4, "over 400": 2}, "percent_of_heat_by_branch": {"1": 15, "2": 22, "3": 24, "4": 1, "5": 1, "6": 1, "7 to 45": 35}, "modes_that_carry_the_most_heat": [{"branch": 3, "at": "q = (1/9, 0, 0)", "equivalent_wavevectors": 6, "frequency_cm-1": 43, "speed_km_per_s": 5.6, "lifetime_ps": 32, "percent_of_heat": 7.8}, {"branch": 2, "at": "q = (1/9, 0, 0)", "equivalent_wavevectors": 6, "frequency_cm-1": 24, "speed_km_per_s": 3.1, "lifetime_ps": 50, "percent_of_heat": 3.7}, {"branch": 3, "at": "q = (0, 0, 1/7)", "equivalent_wavevectors": 2, "frequency_cm-1": 40, "speed_km_per_s": 5.8, "lifetime_ps": 40, "percent_of_heat": 3.4}, {"branch": 3, "at": "q = (1/9, 0, 1/7)", "equivalent_wavevectors": 6, "frequency_cm-1": 56, "speed_km_per_s": 5.3, "lifetime_ps": 18, "percent_of_heat": 3.4}, {"branch": 2, "at": "q = (0, 1/9, 1/7)", "equivalent_wavevectors": 6, "frequency_cm-1": 34, "speed_km_per_s": 3.1, "lifetime_ps": 39, "percent_of_heat": 2.5}, {"branch": 2, "at": "q = (1/9, 0, 1/7)", "equivalent_wavevectors": 6, "frequency_cm-1": 33, "speed_km_per_s": 3.2, "lifetime_ps": 34, "percent_of_heat": 2.3}, {"branch": 1, "at": "q = (1/9, 0, 0)", "equivalent_wavevectors": 6, "frequency_cm-1": 22, "speed_km_per_s": 3.0, "lifetime_ps": 33, "percent_of_heat": 2.2}, {"branch": 3, "at": "q = (1/9, 1/9, 1/7)", "equivalent_wavevectors": 12, "frequency_cm-1": 78, "speed_km_per_s": 4.6, "lifetime_ps": 9.6, "percent_of_heat": 2.2}], "heat_capacity_weighted_anharmonic_linewidth_percent_of_frequency": 1.7, "cubic_forces_at_classical_thermal_displacements_percent_of_harmonic": 15, "four_phonon_percent_of_heat_carrying_phonons_scattering": 6, "tunnelling_percent_of_conductivity": 8}, "ground_state": {"method": "r²SCAN+U", "program": "dft", "energy_above_hull_meV_per_atom": 0, "magnetic_order": "antiferromagnetic", "kind_of_order_is_decided_in_this_method": false}, "notes_on_the_results": {"notes": ["Those differ slightly, which adds to the error of any difference between the runs, and can by itself fail a check.", "The forces are those of the antiferromagnetic state that was calculated, at 0 K. Its spins or orbitals then have less symmetry than the crystal, so the fit averages the force constants over their domains, and misses the harmonic forces by 0.5%. Heat that the spins carry is left out, and so is their scattering of phonons. That scattering would lower the lattice's part, above all where the spins are disordered. In our test at 300 K, MnF₂, MnO and MnTe, and NiO and Fe₂O₃ with a U, came out at 0.7 to 1.4 times their measured conductivities, but Cr₂O₃ at 3.4 times.", "The conductivity would be 7% higher without four-phonon scattering, and unchanged in the relaxation-time approximation.", "Our own correction for the longest sound waves, which phono3py's mesh samples poorly, gives 12% of the conductivity.", "The grains' walls are taken to scatter every phonon. The conductivity in grains includes 0.42 W/(m K) of tunnelling, which was calculated again with the walls' scattering added to the modes' widths. The values by axis within one grain include tunnelling.", "Tunnelling isn't calculated again for the mean values without four-phonon scattering and with one isotope of each element, but is held at 0.42 W/(m K).", "By the fitted force constants, the lowest optical mode at Γ is 97 cm⁻¹, moving the atoms mostly along c, with 89% of its kinetic energy on Ba (74% on Ba1 and 15% on Ba2); and the lowest mode of the waves that double the cell, at A, is 53 cm⁻¹, moving the atoms mostly perpendicular to c, with 47% of its kinetic energy on Ba (26% on Ba1 and 21% on Ba2), 42% on Ta and 11% on O. A mode can be low because its atoms are heavy, so these shares needn't show which atom is held most loosely.", "A separate calculation of its harmonic spectrum, by frozen waves, found no imaginary mode at its own wavevectors.", "The remaining notes are on the crystal's structure and ground state.", "The magnetic order is undecided, since the lowest states are too close to rank with confidence.", "The gap depends on the order: in r²SCAN+U and on the same k-points, another state, with a net moment of 3.0 μB per formula unit, has a gap that is 0.31 eV narrower."]}, "run_times": {"this_property": ["Drawing of randomly displaced supercells: 2 s on 4 vCPUs (Intel Xeon).", "r²SCAN+U single point, 47 runs (spin-polarised): from 41 s (90 atoms, 4 k-points) to 23 min (150 atoms, 6 k-points) on 16 vCPUs (AMD EPYC), summing to 2.2 h.", "r²SCAN+U single point (150 atoms, 2 k-points, spin-polarised): 13 min on 16 vCPUs (AMD EPYC).", "PBEsol+U single point, 2 runs (30 atoms, 24 k-points, spin-polarised): 26 to 31 s each on 4 vCPUs (AMD EPYC).", "PBEsol+U single point (30 atoms, 96 k-points, spin-polarised): 21 s on 16 vCPUs (AMD EPYC).", "PBEsol+U search for the lowest filling of the orbitals (30 atoms, 8 k-points, spin-polarised, light settings): 1.8 min on 4 vCPUs (AMD EPYC).", "PBEsol+U relaxation (30 atoms, 24 k-points, spin-polarised, 6 steps): 19 s on 16 vCPUs (AMD EPYC).", "PBEsol+U single point with band energies, 2 runs (30 atoms, 96 k-points, spin-polarised): 29 s (bands at 26 k-points) and 34 s (bands at 73 k-points) on 16 vCPUs (AMD EPYC).", "PBEsol+U DFPT permittivity and Born charges with their ground state (30 atoms, 36 k-points, further k-points of its own for the field's response, spin-polarised): 2.7 min on 16 vCPUs (AMD EPYC).", "phono3py and FourPhonon, phonon Boltzmann transport with three-phonon scattering and randomly sampled four-phonon processes, after a fit of force constants to given forces (15 atoms, 567 three-phonon q-points): 3.9 min on 16 vCPUs (AMD EPYC).", "Together these used 41 vCPU-hours."]}}